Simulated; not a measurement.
{"formula": "Au8Ga2Si", "space_group": "C2/m", "property": "orbital make-up of the electronic states", "method": {"name": "r²SCAN, with Löwdin's projections of the states", "program": "our DFT code", "known_error": "In our tests on 61 crystals, our DFT code and VASP agreed within 0.05 eV on a centre and 1 point on a share nine times in ten, but another choice of orbitals often changes a share by 10 to 60% of itself, and typically moves a centre by 0.1 eV, or by 0.3 for an early metal's d and 0.7 for a metal's p."}, "notes": ["Our DFT code projects the states on free atoms' orbitals, made orthogonal by Löwdin's method, and our own script averages over energy, so counts and shares are approximate.", "A shell's centre is the mean energy of the middle 80% of its filled states, over all its element's atoms, and its marks are the means around their 10% and 90% points. Its count includes its share of the bonds, so a formally empty shell has one too.", "Energies are from the Fermi level, and states are counted down to −12 eV, or −17 for Ga 4s, Ga 4p and Si 3p. A shell may have gaps between its marks, so its centre is a mean and needn't be a level. Weight in a distant band can pull a mark far out, and the centre too.", "Densities of states are of both spins, and are converged to about 5%, except beside narrow peaks and in dips. Those at the Fermi level are averaged over about 0.1 eV, so beside a steep edge they take in its tail.", "The rest of the states lies in shells that aren't named, such as most elements' outer s, or in no orbital, as between the atoms. Most metals' empty p shells aren't projected on, so their neighbours' counts and shares take in part of that weight.", "These states are calculated without spin–orbit coupling, which would split Au 5d."], "caution": "The crystal's structure or ground state is in some doubt; see the notes after the results.", "structure": {"cell": {"a": 16.565, "b": 3.583, "c": 6.825, "beta": 101.91}, "sites": [["Au", "4i", 0.0914, 0, 0.5616], ["Au", "4i", 0.1512, 0, 0.9771], ["Au", "4i", 0.2797, 0, 0.3124], ["Au", "4i", 0.4926, 0, 0.7411], ["Ga", "4i", 0.3358, 0, 0.7194], ["Si", "2a", 0, 0, 0]], "relaxed_in": "r²SCAN", "starting_structure": "a calculated one from the Alexandria database"}, "values": {"filled_shells": {"Au 5d": {"electrons_per_atom": 9.7, "centre_eV": -4.85, "lower_mark_eV": -6.6, "upper_mark_eV": -3.0}, "Ga 4s": {"electrons_per_atom": 1.4, "centre_eV": -6.6, "lower_mark_eV": -9.4, "upper_mark_eV": -1.1}, "Ga 4p": {"electrons_per_atom": 2.3, "centre_eV": -4.28, "lower_mark_eV": -7.9, "upper_mark_eV": -0.8}, "Si 3p": {"electrons_per_atom": 2.8, "centre_eV": -4.67, "lower_mark_eV": -7.8, "upper_mark_eV": -0.8}}, "states_at_the_fermi_level_per_eV_per_atom": 0.27, "mean_states_per_eV_per_atom_in_ranges_from_the_fermi_level": {"−1.5 to 0 eV": 0.28, "−0.3 to 0 eV": 0.27, "0 to 0.3 eV": 0.27, "0 to 1.5 eV": 0.32}, "shares_at_the_fermi_level_percent": {"Au 5d": 22, "Ga 4p": 17, "Si 3p": 12, "Ga 4s": 10, "the rest": 39}, "states_at_the_fermi_level_per_eV_per_atom_of_its_element": {"Au 5d": 0.082, "Ga 4s": 0.15, "Ga 4p": 0.25, "Si 3p": 0.37}}, "ground_state": {"method": "r²SCAN", "program": "our DFT code", "energy_above_hull_meV_per_atom": 61, "magnetic_order": "none"}, "notes_on_the_results": {"notes": ["Within 1.5 eV of the Fermi level the density of states, per eV and atom and averaged over about 0.1 eV, is highest (0.35) at +1.25 eV. Within 1.5 eV of the Fermi level it is lowest (0.24) at −0.35 eV.", "The remaining notes are on the crystal's structure and ground state.", "Started from a learned potential's guess instead, DFT relaxes the crystal into another form, with space group C2/m and 17.99 Å³ per atom, which is 22 meV per atom lower, and which the energy above the hull doesn't count."]}, "run_times": {"this_property": ["Our DFT code, r²SCAN single point with density of states (11 atoms, 600 k-points, 3,610-point k-mesh for the density of states): 1.9 min on 16 vCPUs (AMD EPYC)."]}}